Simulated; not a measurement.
{"formula": "NaAgMnI4", "space_group": "I-4", "property": "effective masses", "method": {"name": "r²SCAN+U+rVV10 without spin–orbit coupling or phonons, as the bare bands' conductivity masses, averaged over each edge's carriers at 300 K", "program": "The DFT code and BoltzTraP2 26.3.1", "known_error": "We have no test on magnets, whose masses depend strongly on the functional and the U."}, "notes": ["A carrier's mass is the harmonic mean over directions.", "The distance to the next band is the least at one k-point, among the states within 0.1 eV of the edge.", "A density-of-states mass is that of one band with both spins which would hold as many carriers.", "Spin–orbit coupling on its heavy atoms can change the masses markedly.", "The moments are held in their order, which a real crystal may have lost at 300 K. Another order, even of nearly the same energy, can halve or double a heavy mass.", "These masses can depend strongly on the U, and with the same U two codes differed by a quarter in one of our tests. Real carriers in such a crystal may hop as small polarons, which are left out.", "The remaining notes are on the crystal's structure and ground state.", "In our tests on five chlorides and bromides, the gap in r²SCAN with a U was up to 1.5 eV too narrow.", "With spin–orbit coupling a gap in r²SCAN+U+rVV10 is usually too narrow, so it needn't be nearer the real one than the gap without.", "r²SCAN+U+rVV10 can choose the wrong magnetic order, or give one to a crystal that really has none."], "caution": "The crystal's structure or ground state is in some doubt; see the notes after the results.", "structure": {"cell": {"a": 6.698, "c": 11.973}, "sites": [["Na", "2a", 0, 0, 0], ["Ag", "2c", 0, 0.5, 0.25], ["Mn", "2b", 0, 0, 0.5], ["I", "8g", 0.2169, 0.2425, 0.6358]], "relaxed_in": "r²SCAN+U+rVV10 (U = 1.7 eV on Mn)", "starting_structure": "a calculated one, made by putting other elements into a structure from the Materials Project or the Crystallography Open Database and relaxing it with the learned potential PET-OMat"}, "values": {"electron_mass_mₑ": 0.3, "electron_masses_by_direction_mₑ": {"in the ab plane": 0.3, "along c": 0.31}, "electron_density_of_states_mass_mₑ": 0.19, "effective_density_of_conduction_states_at_300_K_per_cm3": 2e+18, "conduction_bottom_at": "Γ", "distance_to_the_next_conduction_band_of_its_spin_eV": 1.22, "distance_to_the_conduction_bottom_of_the_other_spin_eV": 0.22, "hole_mass_mₑ": 1.7, "hole_masses_by_direction_mₑ": {"in the ab plane": 1.7, "along c": 1.8}, "hole_density_of_states_mass_mₑ": 2.2, "effective_density_of_valence_states_at_300_K_per_cm3": 7.9e+19, "valence_top_at": "Γ", "distance_to_the_next_valence_band_of_its_spin_eV": 0.0, "distance_to_the_valence_top_of_the_other_spin_eV": 0.33}, "ground_state": {"method": "r²SCAN+U+rVV10", "program": "dft", "energy_above_hull_meV_per_atom": 67, "magnetic_order": "ferromagnetic", "kind_of_order_is_decided_in_this_method": false}, "notes_on_the_results": {"notes": ["The remaining notes are on the crystal's structure and ground state.", "The magnetic order is undecided, since the lowest states are too close to rank with confidence.", "The gap depends on the order: in r²SCAN+U+rVV10 and on the same k-points, another state, with opposed spins and no net moment, has a gap that is 0.29 eV wider."]}, "run_times": {"this_property": ["r²SCAN+U+rVV10 single point with band energies, 6 runs (7 atoms, 144 k-points, spin-polarised): from 20 s (bands at 34 k-points) to 65 s (bands at 219 k-points) on 16 vCPUs (Intel Xeon), summing to 4.9 min.", "r²SCAN+U+rVV10 single point with band energies (7 atoms, 144 k-points, bands at 1 k-point, spin-polarised): 55 s on 4 vCPUs (Intel Xeon).", "BoltzTraP2, band interpolation and Boltzmann transport (7 atoms, 11 bands, 565 irreducible k-points): 18 s on 4 vCPUs (AMD EPYC).", "Together these used 84 vCPU-minutes."]}}